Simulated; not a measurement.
{"formula": "ZrSe3", "space_group": "P2_1/m", "property": "relaxed structure and ground state", "method": {"name": "B3LYP", "program": "dft", "in_general": "The crystal is relaxed with density functional theory in a plane-wave PAW code, using B3LYP, a hybrid functional that was fitted to molecules, with a fifth of exact exchange, with spin. DFT starts from a learned potential's guess (PET-MAD or PET-OMat) where that lies near the starting structure, and from the starting structure too where the guess goes far. A few collinear magnetic orders are tried wherever a moment survives, and the relaxation keeps the starting symmetry unless such an order lowers it. All this is at 0 K, for perfectly ordered crystals, without zero-point energy, spin–orbit coupling, a Hubbard U or long-range dispersion forces. Here r²SCAN relaxes each crystal first and searches its magnetic orders. B3LYP then relaxes it again on a coarser k-mesh, and its energy is corrected to the usual mesh by the change that r²SCAN shows between the two. In HSE06, where we tested it, that leaves an error of about 2 meV per atom in an insulator, and up to 20 in a metal. Where both functionals give a crystal no moments and a gap of over 0.15 eV, and r²SCAN shows that the coarser mesh displaces its structure, that is corrected in the same way."}, "caution": "Some of these results are doubtful; see the notes after them.", "structure": {"cell": {"a": 5.599, "b": 3.831, "c": 14.314, "beta": 93.24}, "sites": [["Zr", "2e", 0.235, 0.25, 0.396], ["Se", "2e", -0.0084, 0.25, 0.7192], ["Se", "2e", 0.5717, 0.25, 0.7192], ["Se", "2e", 0.745, 0.25, 0.4654]], "relaxed_in": "B3LYP", "starting_structure": "a measured one from the Crystallography Open Database", "before_relaxation": {"space_group": "P2_1/m", "cell": {"a": 5.41, "b": 3.77, "c": 9.45, "beta": 97.5}, "sites": [["Zr", "2e", 0.215, 0.25, 0.343], ["Se", "2e", 0.045, 0.25, 0.825], ["Se", "2e", 0.612, 0.25, 0.831], ["Se", "2e", 0.736, 0.25, 0.447]]}}, "values": {"volume_Å3_per_atom": 38.31, "density_g_per_cm3": 3.56, "formation_energy_eV_per_atom": -1.198, "band_gap_eV": 1.88, "least_direct_gap_eV": 1.92, "magnetic_order": "none"}, "measured": ["The calculation began from the structure of COD 1538873 (Naturwissenschaften 45, 416, 1958)."], "notes_on_the_results": {"notes": ["Relaxed ZrSe₃: space group P2_1/m, 8 atoms in the primitive cell, 38.31 Å³ per atom, 3.56 g/cm³", "Neighbours: Zr has 8 Se (2 at 2.76, 4 at 2.79 and 2 at 2.97 Å). Se1 has 1 Se at 2.35 Å and 2 Zr at 2.79 Å. Se2 has 1 Se at 2.35 Å and 2 Zr at 2.79 Å. Se3 has 4 Zr (2 at 2.76 and 2 at 2.97 Å). The shortest Zr–Zr distance is 3.83 Å.", "The strongest bonds, judged by their lengths, form layers.", "Formation energy: −1.198 eV per atom, from hcp Zr (space group P6_3/mmc) and trigonal Se (space group P3_121).", "Magnetism: no moments.", "r²SCAN had relaxed the crystal to 25.03 Å³ per atom.", "Band gap (B3LYP): 1.88 eV, indirect, from Γ to a point near k = (0.49, 0, −0.32). The least direct gap is 1.92 eV, at the zone-boundary point k = (0, 0, 0.5). On this structure r²SCAN's gap is 1.00 eV, and its least direct gap is 1.07 eV. Here k is in the reciprocal axes of the conventional cell."], "on_the_method": {"caveats": ["Its layers, chains or molecules are all but unbound in this functional, so its volume probably depends on where the relaxation stopped."]}}, "run_times": {"this_calculation": ["r²SCAN single point, 4 runs (8 atoms): from 8 s (48 k-points, spin-polarised) to 31 s (256 k-points) on 4 vCPUs, summing to 82 s.", "r²SCAN relaxation, 2 runs (8 atoms): 7 s (96 k-points, 7 steps) and 10 s (210 k-points, 4 steps) on 16 vCPUs.", "B3LYP relaxation, 2 runs (8 atoms): 64 s (30 k-points, 9 steps) and 9.1 min (40 k-points, 19 steps) on 16 vCPUs.", "r²SCAN single point with band energies (8 atoms, 36 k-points, bands at 88 k-points): 7 s on 16 vCPUs (AMD EPYC).", "r²SCAN single point with band energies, 5 runs (8 atoms, 36 k-points): from 9 s (bands at 16 k-points) to 42 s (bands at 20 k-points) on 4 vCPUs (Intel Xeon), summing to 1.8 min.", "B3LYP single point with band energies (8 atoms, 70 k-points, bands at 3 k-points, cell with vacuum): 43 s on 16 vCPUs (Intel Xeon).", "Together these used 3.2 vCPU-hours."]}}